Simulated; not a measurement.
{"formula": "Fe4B3", "space_group": "C2/c", "property": "magnetic ground state among collinear orders", "method": {"name": "r²SCAN", "program": "dft", "known_error": "On metals of V to Ni other than oxides and halides in our tests, it told rightly whether a magnet has a net moment or is an antiferromagnet in 82 of 96, made strong magnets' net moments 14% too large on average, and gave moments to 13 of 22 that have no magnetic order. Its competing phases and elements may have used one too. Put on one zero, their energies agreed within 0.13 meV per atom in nine of ten, but about one magnetic run in fifty ended in another state."}, "notes": ["The moments are spins alone, and a site's is that within a sphere whose radius is about 0.4 of its atom's shortest bond.", "A label such as Fe1 counts that element's sites, in the structure's order.", "Moments that are too large can reverse the polarisation's sign, as they do in iron.", "r²SCAN puts the magnetic metals Cr, Fe and Co too low in energy beside many of their compounds, so one that has been made can seem unstable, most of all where that element is among its competing phases.", "In our tests r²SCAN made most magnetic metals' net moments too large, a few by over half. A weak moment can be several times too large, and even a large one may not be real."], "caution": "Some of these results are doubtful; see the notes after them.", "values": {"magnetic_order": "ferromagnetic", "kind_of_order_is_decided_in_this_method": true, "net_moment_μB_per_formula_unit": 8.61, "magnetisation_T": 1.66, "site_moments_μB": {"Fe1": 2.35, "Fe2": 2.11, "B1": -0.09, "B2": -0.07}, "spin_polarisation_at_fermi_level_percent": -25, "list_of_orders": [{"order": "parallel spins", "energy_meV_per_magnetic_atom": 0}, {"order": "spins opposed in 1/4 of the Fe1–Fe2 pairs at 2.51 Å, half of the Fe2–Fe2 pairs at 2.52 Å and half of the Fe1–Fe2 pairs at 2.57 Å", "energy_meV_per_magnetic_atom": 111}, {"order": "spins opposed in none of the Fe1–Fe2 pairs at 2.51 Å, none of the Fe2–Fe2 pairs at 2.52 Å and all of the Fe1–Fe2 pairs at 2.57 Å", "energy_meV_per_magnetic_atom": 134}, {"order": "spins opposed in all of the Fe1–Fe2 pairs at 2.51 Å, none of the Fe2–Fe2 pairs at 2.52 Å and none of the Fe1–Fe2 pairs at 2.57 Å", "energy_meV_per_magnetic_atom": 219}]}, "structure": {"cell": {"a": 6.479, "b": 4.999, "c": 7.651, "beta": 102.22}, "sites": [["Fe", "8f", 0.0468, 0.2513, 0.4726], ["Fe", "8f", 0.1992, 0.4266, 0.7805], ["B", "4e", 0, 0.9251, 0.25], ["B", "8f", 0.2299, 0.0903, 0.9443]], "relaxed_in": "r²SCAN", "starting_structure": "a guess, made by putting other elements into another crystal's structure, and relaxing or resizing it with learned potentials"}, "ground_state": {"method": "r²SCAN", "program": "dft", "energy_above_hull_meV_per_atom": 36}, "notes_on_the_results": {"notes": ["By their coarse meshes of k-points, the list's energies can be several meV off.", "The polarisation is averaged over about 0.1 eV, and is negative since it favours the minority spin.", "Another structure of this formula, one built by analogy with a form of Ni₄B₃, in space group Pnma, lies 21 meV per atom below the crystal.", "This is the lowest state found from 23 collinear starts. The list's distances and energies, per Fe, are from rougher runs with fewer k-points, on the structure relaxed from parallel spins. With the two compared states relaxed and with the full k-points, the best other state of short period (spins opposed in half of the Fe1–Fe2 pairs at 2.51 Å, none of Fe2–Fe2 at 2.52 Å and none of Fe1–Fe2 at 2.57 Å) lies 125 meV per Fe higher. An order that turns over less often, as with two layers up and two down, lies closer to parallel spins, at +96 meV per Fe with the full k-points, but isn't counted as the best other state. The list leaves out further states, from +159 up."]}}